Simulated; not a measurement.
{"formula": "FeGeS", "space_group": "P2_1/c", "property": "electric field gradients and quadrupole couplings", "method": {"name": "r²SCAN", "program": "dft", "known_error": "In our tests on 74 crystals, 83 quadrupole couplings of various elements lay typically 10% from the measured ones, and within 25% four times in five, though small ones can be far off."}, "notes": ["The gradients are for atoms at rest. Vzz is the tensor's principal value of largest size. A coupling is the size of eQVzz/h, for the isotope's tabulated quadrupole moment Q (Stone, IAEA, INDC(NDS)-0833, 2021)."], "caution": "Some of these results are doubtful; see the notes after them.", "structure": {"cell": {"a": 5.644, "b": 5.826, "c": 5.816, "beta": 118.6}, "sites": [["Fe", "4e", 0.2299, 0.0118, 0.4905], ["Ge", "4e", 0.3398, 0.6491, 0.6786], ["S", "4e", 0.1583, 0.1249, 0.8181]], "relaxed_in": "r²SCAN", "starting_structure": "a calculated one from the Alexandria database"}, "values": {"sites": {"Fe": {"Vzz_1e21_V_per_m2": -8.74, "asymmetry": 0.99}, "Ge": {"Vzz_1e21_V_per_m2": -23.4, "asymmetry": 0.09, "isotope": "73Ge", "quadrupole_coupling_size_MHz": 111, "highest_NQR_line_MHz": 18.5}, "S": {"Vzz_1e21_V_per_m2": 6.45, "asymmetry": 0.63, "Vzz_axis": "along a", "isotope": "33S", "quadrupole_coupling_size_MHz": 10.8, "highest_NQR_line_MHz": 5.76}}}, "ground_state": {"method": "r²SCAN", "program": "dft", "energy_above_hull_meV_per_atom": 185, "magnetic_order": "none"}, "notes_on_the_results": {"notes": ["By Löwdin's projections, S's p orbital along the axis of Vzz holds 1.37 electrons, and the two across it 1.51 each on average. These counts move charge from anions to cations, so they compare only between sites with like neighbours, and to about 0.03 electron. In our tests an imbalance of under 0.2 electron followed the gradient poorly.", "Where the asymmetry is near 1, Vzz's sign and axis say little.", "The remaining notes are on the crystal's structure and ground state.", "At its size, the gap in r²SCAN is typically 20 to 40% too narrow, by our tests, and can be under half the real one."]}, "run_times": {"this_property": ["r²SCAN single point with electric field gradients (12 atoms, 240 k-points): 19 s on 4 vCPUs (AMD EPYC).", "r²SCAN single point (12 atoms, 240 k-points): 28 s on 4 vCPUs (AMD EPYC).", "Together these used 3.1 vCPU-minutes."]}}